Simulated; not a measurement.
{"material": "amorphous Sn₇₁Ge₁₅Ga₁₄ oxide", "family": "amorphous oxide semiconductors", "design": {"base": "Sn", "second": "Ge", "second_percent": 15, "third": "Ga", "third_percent": 14, "fourth": null, "fourth_percent": 0}, "nominal_atomic_percent": {"Ga": 4.78, "Ge": 5.12, "O": 65.87, "Sn": 24.23}, "method": "One cell of this glass, which learned potentials quenched from the melt and DFT then relaxed. One cell's values scatter about the glass's. Springs kept the hot anions from pairing. So fast a quench leaves more disorder than a real glass has, and the composition may really crystallise or unmix. VASP then calculated the cells in r²SCAN+rVV10 at one k-point, without spin. A learned potential proposes how the ions follow a strain or a field, and directions in which it slides are pinned. That can leave one cell's modulus a fifth too high. The moduli are Voigt's averages, an upper bound. Neighbours are counted within 1.32 times the cation's usual distance to its three nearest anions, and their means are over the cations. The mean bond length averages each kind of bond's median. The formation energy is from the elements' crystals and molecules, with no correction. The electrons' responses are plain r²SCAN's. The spectrum is of independent electrons on a finer mesh, with the empty bands raised by HSE06's shift. Tauc's line is fitted where α is 30,000 to 200,000 per cm, and no gap is given where it ends well below the cells' lowest transitions. The index is at 633 nm, from ε∞ in a finite field, with that spectrum's dispersion.", "check_against_measurements": {"summary": "Against measurements on dense films and bulk glasses of oxides and oxynitrides, this method's mean error, and its root-mean-square error in a change, were: density 1% low and 5% (45 cases); Young's modulus 18% low and 21% (29 cases); index 1% high and 3% (34 cases); dielectric constant κ 3% low and 37% (76 cases); Tauc gap 13% low and 23% (31 cases, and 1 with no value). Over amorphous materials of all sorts, they were 1% high and 2% for 50 bond lengths, and 1% high and 13% for 53 coordination numbers. No formation energy or thermal conductivity was compared.", "properties": {"density": {"bar": "met", "least_change_taken_as_resolved": "12%"}, "Young's modulus": {"bar": "missed, with an error in a change of 21% (23% among films), against a bar of 11% and 64% for predicting no change", "least_change_taken_as_resolved": "26%"}, "refractive index": {"bar": "missed, with an error in a change of 4.1% among films, against a bar of 3.5% and 19% for predicting no change", "least_change_taken_as_resolved": "7%"}, "dielectric constant κ": {"bar": "missed, with an error in a change of 37% (45% among films), against a bar of 15% and 90% for predicting no change", "least_change_taken_as_resolved": "57%"}, "mean bond length": {"bar": "missed, with an error in a change of 2.7% among films, against a bar of 2% and 22% for predicting no change", "least_change_taken_as_resolved": "4%"}, "mean coordination number": {"bar": "missed, with an error in a change of 13% (15% among films), against a bar of 10% and 69% for predicting no change", "least_change_taken_as_resolved": "17%"}}}, "atoms_in_the_cell": {"Ga": 4, "Ge": 6, "O": 66, "Sn": 24}, "density_g_per_cm3": 5.74, "youngs_modulus_gpa": 93.157, "mean_coordination": 5.353, "mean_bond_length_angstrom": 2.013, "formation_energy_ev_per_atom": -1.711, "bulk_modulus_gpa": 82.382, "shear_modulus_gpa": 35.515, "failures": [], "structure_from_the_learned_potential": {"cubic_cell_side_angstrom": 11.036, "positions_angstrom": {"Ga": [[6.662, 5.586, 0.691], [10.255, 1.53, 2.368], [0.181, 5.42, 4.929], [4.733, 10.25, 10.842]], "Ge": [[9.079, 9.574, 1.22], [7.629, 10.184, 9.496], [1.341, 3.825, 2.297], [10.429, 4.257, 10.748], [7.278, 3.419, 9.643], [3.604, 3.303, 8.222]], "O": [[2.791, 6.863, 8.677], [10.102, 2.054, 7.203], [3.454, 0.305, 4.462], [9.888, 5.867, 0.053], [5.067, 10.317, 6.916], [10.382, 8.328, 1.508], [7.363, 8.311, 5.525], [4.983, 4.312, 8.533], [2.407, 9.205, 6.802], [4.082, 4.271, 4.916], [0.729, 2.415, 3.229], [6.109, 2.363, 10.341], [2.302, 8.021, 1.488], [2.55, 4.545, 7.392], [10.503, 10.682, 8.087], [0.55, 4.474, 9.446], [0.928, 5.542, 1.672], [10.566, 9.215, 5.976], [8.607, 9.168, 10.587], [6.573, 3.523, 3.861], [8.27, 0.731, 9.834], [3.028, 7.404, 4.591], [7.562, 3.081, 7.947], [8.493, 1.793, 2.361], [2.773, 10.86, 8.627], [7.822, 5.283, 6.007], [1.849, 0.37, 1.824], [6.298, 7.348, 1.375], [0.466, 7.84, 8.659], [3.862, 8.713, 10.236], [6.189, 6.117, 3.874], [5.285, 1.539, 2.136], [9.102, 6.976, 7.644], [10.98, 3.285, 1.122], [1.406, 9.582, 3.625], [3.764, 2.01, 7.112], [5.574, 4.183, 1.37], [4.721, 9.593, 1.54], [10.692, 4.823, 6.64], [7.987, 9.631, 7.854], [3.902, 6.159, 2.354], [10.002, 4.919, 3.611], [3.041, 3.427, 1.875], [5.971, 10.363, 9.63], [1.688, 4.785, 3.952], [3.819, 0.737, 0.106], [3.104, 2.76, 9.866], [6.071, 0.712, 4.594], [8.098, 5.153, 1.856], [1.36, 0.633, 5.905], [1.358, 9.934, 10.537], [5.609, 9.308, 4.058], [4.976, 6.545, 6.798], [10.297, 10.885, 1.311], [0.36, 7.13, 3.972], [8.85, 3.092, 4.954], [0.439, 1.768, 10.105], [7.803, 9.632, 2.368], [7.208, 5.085, 10.064], [4.712, 6.08, 10.797], [8.668, 7.082, 3.474], [9.175, 3.183, 9.988], [6.435, 7.379, 8.717], [8.325, 0.324, 5.603], [1.398, 6.53, 6.256], [10.534, 0.461, 4.022]], "Sn": [[6.901, 7.977, 3.278], [4.922, 4.565, 3.2], [0.994, 5.819, 8.117], [9.89, 6.289, 2.013], [6.655, 10.172, 5.827], [8.994, 3.762, 6.79], [2.265, 8.862, 8.919], [4.899, 10.934, 3.1], [3.295, 0.13, 6.639], [1.566, 0.618, 3.844], [1.03, 9.609, 1.506], [9.866, 8.738, 7.844], [2.073, 6.626, 2.95], [3.393, 5.813, 5.868], [4.788, 6.294, 8.85], [10.34, 0.301, 6.03], [2.1, 0.854, 10.218], [7.961, 5.012, 3.935], [9.908, 1.379, 9.072], [4.564, 2.611, 0.57], [7.616, 1.795, 4.09], [1.303, 8.445, 5.289], [7.198, 6.944, 6.965], [4.288, 7.608, 0.945]]}}, "structure_relaxed_by_dft": {"cubic_cell_side_angstrom": 11.015, "positions_angstrom": {"Ga": [[6.656, 5.584, 0.674], [10.261, 1.562, 2.319], [0.179, 5.421, 4.939], [4.725, 10.229, 10.816]], "Ge": [[9.034, 9.569, 1.212], [7.592, 10.16, 9.47], [1.364, 3.821, 2.32], [10.418, 4.229, 10.734], [7.266, 3.418, 9.616], [3.598, 3.299, 8.224]], "O": [[2.772, 6.855, 8.678], [10.075, 2.035, 7.188], [3.45, 0.33, 4.444], [9.892, 5.85, 0.06], [5.044, 10.283, 6.893], [10.339, 8.315, 1.498], [7.346, 8.284, 5.51], [4.98, 4.312, 8.539], [2.396, 9.197, 6.803], [4.096, 4.225, 4.917], [0.749, 2.437, 3.275], [6.106, 2.349, 10.318], [2.29, 8.012, 1.482], [2.539, 4.536, 7.384], [10.494, 10.644, 8.08], [0.583, 4.458, 9.449], [0.948, 5.517, 1.676], [10.544, 9.187, 5.957], [8.551, 9.127, 10.565], [6.573, 3.502, 3.844], [8.265, 0.713, 9.838], [3.034, 7.399, 4.589], [7.534, 3.075, 7.916], [8.486, 1.806, 2.32], [2.757, 10.855, 8.631], [7.813, 5.26, 5.983], [1.789, 0.406, 1.792], [6.29, 7.343, 1.37], [0.448, 7.825, 8.646], [3.857, 8.689, 10.208], [6.173, 6.095, 3.866], [5.299, 1.539, 2.135], [9.066, 6.955, 7.622], [10.968, 3.248, 1.141], [1.423, 9.582, 3.611], [3.762, 2.012, 7.101], [5.578, 4.174, 1.357], [4.706, 9.57, 1.543], [10.667, 4.812, 6.653], [7.961, 9.632, 7.817], [3.901, 6.144, 2.353], [9.996, 4.906, 3.602], [3.061, 3.417, 1.892], [5.933, 10.394, 9.574], [1.715, 4.804, 3.985], [3.813, 0.736, 0.142], [3.102, 2.761, 9.874], [6.07, 0.707, 4.587], [8.094, 5.142, 1.842], [1.354, 0.625, 5.897], [1.348, 9.902, 10.526], [5.582, 9.279, 4.057], [4.956, 6.513, 6.77], [10.26, 10.871, 1.279], [0.357, 7.134, 3.95], [8.853, 3.064, 4.935], [0.44, 1.774, 10.079], [7.764, 9.627, 2.376], [7.21, 5.097, 10.017], [4.693, 6.065, 10.777], [8.654, 7.076, 3.465], [9.16, 3.173, 9.958], [6.402, 7.399, 8.691], [8.318, 0.305, 5.578], [1.384, 6.528, 6.251], [10.511, 0.463, 3.991]], "Sn": [[6.88, 7.956, 3.28], [4.917, 4.535, 3.192], [0.993, 5.809, 8.114], [9.882, 6.285, 2.016], [6.648, 10.145, 5.828], [8.976, 3.739, 6.769], [2.244, 8.853, 8.908], [4.896, 10.913, 3.098], [3.283, 0.14, 6.638], [1.564, 0.634, 3.833], [1.003, 9.591, 1.509], [9.832, 8.714, 7.823], [2.08, 6.628, 2.946], [3.372, 5.772, 5.836], [4.767, 6.295, 8.831], [10.323, 0.29, 6.006], [2.09, 0.848, 10.247], [7.953, 4.992, 3.914], [9.893, 1.353, 9.055], [4.568, 2.609, 0.564], [7.617, 1.778, 4.05], [1.311, 8.436, 5.279], [7.16, 6.911, 6.943], [4.277, 7.595, 0.943]]}}, "run_times": ["melt and quench on the learned potential PET-MAD-S 1.6, 6 runs (97 to 102 atoms): 2,132 to 3,638 s each on 16 vCPUs (AMD EPYC, Intel Xeon).", "r²SCAN+rVV10 relaxation in VASP, 6 runs (97 to 102 atoms): 561 to 1,247 s each on 16 vCPUs (AMD EPYC, Intel Xeon).", "r²SCAN response to a field in VASP, 4 runs (97 to 102 atoms): 1,369 to 2,596 s each on 16 vCPUs (AMD EPYC, Intel Xeon).", "r²SCAN+rVV10 force constants in VASP, 4 runs (97 to 102 atoms): 1,165 to 1,671 s each on 16 vCPUs (AMD EPYC, Intel Xeon).", "r²SCAN+rVV10 elastic constants in VASP, 5 runs (97 to 102 atoms): 1,718 to 2,974 s each on 16 vCPUs (AMD EPYC, Intel Xeon).", "HSE06 levels in VASP, 4 runs (97 to 102 atoms): 279 to 447 s each on 16 vCPUs (AMD EPYC, Intel Xeon).", "r²SCAN optical spectrum in VASP, 4 runs (97 to 102 atoms): 974 to 2,231 s each on 16 vCPUs (AMD EPYC).", "r²SCAN+rVV10 elastic constants in VASP, with no result: 2,857 s on 16 vCPUs (Intel Xeon)."]}